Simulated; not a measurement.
{"formula": "C22H22O4", "space_group": "P-1", "property": "electric field gradients and quadrupole couplings", "method": {"name": "r²SCAN+rVV10", "program": "dft", "known_error": "In our tests on 74 crystals, 83 quadrupole couplings of various elements lay typically 10% from the measured ones, and within 25% four times in five, though small ones can be far off."}, "notes": ["The gradients are for atoms at rest. Vzz is the tensor's principal value of largest size. A coupling is the size of eQVzz/h, for the isotope's tabulated quadrupole moment Q (Stone, IAEA, INDC(NDS)-0833, 2021). A site's number counts its element's sites in the structure's order.", "Our tests had no ²H. Where water or a CH₃, NH₃ or NH₄ group turns, a measured coupling is an average, and can be far smaller.", "The remaining notes are on the crystal's structure and ground state.", "In a crystal of molecules, the gap in r²SCAN+rVV10 was typically 35 to 45% narrower than by G₀W₀ in our tests."], "caution": "Some of these results are doubtful; see the notes after them.", "values": {"sites": {"C1": {"Vzz_1e21_V_per_m2": 2.44, "asymmetry": 0.57}, "C2": {"Vzz_1e21_V_per_m2": 2.7, "asymmetry": 0.22}, "C3": {"Vzz_1e21_V_per_m2": -3.35, "asymmetry": 0.85}, "C4": {"Vzz_1e21_V_per_m2": 3.87, "asymmetry": 0.29}, "C5": {"Vzz_1e21_V_per_m2": 2.78, "asymmetry": 0.65}, "C6": {"Vzz_1e21_V_per_m2": 2.91, "asymmetry": 0.06}, "C7": {"Vzz_1e21_V_per_m2": 2.93, "asymmetry": 0.33}, "C8": {"Vzz_1e21_V_per_m2": 4.52, "asymmetry": 0.13}, "C9": {"Vzz_1e21_V_per_m2": 2.68, "asymmetry": 0.11}, "C10": {"Vzz_1e21_V_per_m2": 2.59, "asymmetry": 0.21}, "C11": {"Vzz_1e21_V_per_m2": 0.6, "asymmetry": 0.73}, "H1": {"Vzz_1e21_V_per_m2": 2.87, "asymmetry": 0.06, "isotope": "2H", "quadrupole_coupling_size_MHz": 0.198, "highest_NQR_line_MHz": 0.151}, "H2": {"Vzz_1e21_V_per_m2": 2.81, "asymmetry": 0.04, "isotope": "2H", "quadrupole_coupling_size_MHz": 0.194, "highest_NQR_line_MHz": 0.147}, "H3": {"Vzz_1e21_V_per_m2": 2.63, "asymmetry": 0.08, "isotope": "2H", "quadrupole_coupling_size_MHz": 0.182, "highest_NQR_line_MHz": 0.14}, "H4": {"Vzz_1e21_V_per_m2": 2.75, "asymmetry": 0.03, "isotope": "2H", "quadrupole_coupling_size_MHz": 0.19, "highest_NQR_line_MHz": 0.144}, "H5": {"Vzz_1e21_V_per_m2": 2.84, "asymmetry": 0.08, "isotope": "2H", "quadrupole_coupling_size_MHz": 0.196, "highest_NQR_line_MHz": 0.151}, "H6": {"Vzz_1e21_V_per_m2": 2.92, "asymmetry": 0.06, "isotope": "2H", "quadrupole_coupling_size_MHz": 0.202, "highest_NQR_line_MHz": 0.154}, "H7": {"Vzz_1e21_V_per_m2": 2.66, "asymmetry": 0.08, "isotope": "2H", "quadrupole_coupling_size_MHz": 0.184, "highest_NQR_line_MHz": 0.142}, "H8": {"Vzz_1e21_V_per_m2": 2.83, "asymmetry": 0.06, "isotope": "2H", "quadrupole_coupling_size_MHz": 0.196, "highest_NQR_line_MHz": 0.15}, "H9": {"Vzz_1e21_V_per_m2": 2.76, "asymmetry": 0.02, "isotope": "2H", "quadrupole_coupling_size_MHz": 0.191, "highest_NQR_line_MHz": 0.144}, "H10": {"Vzz_1e21_V_per_m2": 2.79, "asymmetry": 0.03, "isotope": "2H", "quadrupole_coupling_size_MHz": 0.193, "highest_NQR_line_MHz": 0.146}, "H11": {"Vzz_1e21_V_per_m2": 2.86, "asymmetry": 0.09, "isotope": "2H", "quadrupole_coupling_size_MHz": 0.198, "highest_NQR_line_MHz": 0.152}, "O1": {"Vzz_1e21_V_per_m2": 15.3, "asymmetry": 0.39, "Vzz_axis": "at 34° to its shortest bond (to C)", "isotope": "17O", "quadrupole_coupling_size_MHz": 9.47, "highest_NQR_line_MHz": 2.76}, "O2": {"Vzz_1e21_V_per_m2": -14.9, "asymmetry": 0.05, "Vzz_axis": "at 90° to its shortest bond (to C)", "isotope": "17O", "quadrupole_coupling_size_MHz": 9.21, "highest_NQR_line_MHz": 2.76}}}, "structure": {"cell": {"a": 5.301, "b": 7.18, "c": 11.591, "alpha": 102.64, "beta": 93.18, "gamma": 101.87}, "sites": [["C", "2i", 0.0556, 0.3005, 0.0559], ["C", "2i", 0.0757, 0.4596, 0.2638], ["C", "2i", 0.0854, 0.1332, 0.7388], ["C", "2i", 0.1159, 0.02, 0.4709], ["C", "2i", 0.1306, 0.9714, 0.3527], ["C", "2i", 0.1874, 0.4354, 0.1575], ["C", "2i", 0.1714, 0.6478, 0.728], ["C", "2i", 0.181, 0.2818, 0.9426], ["C", "2i", 0.1896, 0.8091, 0.9365], ["C", "2i", 0.3016, 0.7828, 0.8301], ["C", "2i", 0.293, 0.6185, 0.6136], ["H", "2i", 0.1809, 0.568, 0.341], ["H", "2i", 0.2098, 0.4738, 0.5563], ["H", "2i", 0.2488, 0.4259, 0.9241], ["H", "2i", 0.2928, 0.0954, 0.5281], ["H", "2i", 0.3176, 1.0041, 0.3193], ["H", "2i", 0.2935, 0.9138, 0.015], ["H", "2i", 0.3486, 0.2154, 0.9466], ["H", "2i", 0.3762, 0.5266, 0.1546], ["H", "2i", 0.2623, 0.7275, 0.5643], ["H", "2i", 0.5018, 0.6336, 0.6298], ["H", "2i", 0.4951, 0.8669, 0.8265], ["O", "2i", 0.0042, 0.8361, 0.1539], ["O", "2i", 0.3116, 0.1891, 0.7243]], "relaxed_in": "r²SCAN+rVV10", "starting_structure": "a measured one from the Crystallography Open Database"}, "ground_state": {"method": "r²SCAN+rVV10", "program": "dft", "energy_above_hull_meV_per_atom": 182, "magnetic_order": "none"}, "notes_on_the_results": {"notes": ["By Löwdin's projections, O1's p orbital along the axis of Vzz holds 1.27 electrons, and the two across it 1.70 each on average; O2's p orbital along the axis of Vzz holds 1.81 electrons, and the two across it 1.48 each on average. These counts move charge from anions to cations, so they compare only between sites with like neighbours, and to about 0.03 electron. In our tests such counts followed large changes of a gradient, but not always those of about 10%.", "Where the asymmetry is near 1, Vzz's sign and axis say little.", "The remaining notes are on the crystal's structure and ground state.", "Its volume ends 9% smaller than in the measured structure from which it began. The calculation leaves out thermal and zero-point expansion."]}, "run_times": {"this_property": ["r²SCAN+rVV10 single point with electric field gradients (48 atoms, 105 k-points): 16 s on 16 vCPUs (AMD EPYC).", "r²SCAN+rVV10 single point (48 atoms, 105 k-points): 42 s on 16 vCPUs (Intel Xeon).", "Together these used 15 vCPU-minutes."]}}